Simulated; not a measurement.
{"material": "amorphous SiO₂/largely crystalline HfO₂ with an oxide layer of 50% B and 50% Zr", "family": "dipole layers between amorphous silica and largely crystalline hafnia", "design": {"dopant": "B", "codopant": "Zr", "share": 50}, "added_cations_1e14_per_cm2": {"B": 3.63, "Zr": 3.63}, "method": "Learned potentials made this structure. NEP89 quenched the two films, and PET-MAD relaxed them, and then, with every mass set to 25 u, melted the middle of the stack at 5000 K, held it at 3200 K for 4.5 ps, cooled it to 1400 K in 9 ps and then to 100 K, and relaxed it. r²SCAN at 500 eV (PAW, Γ point, dipole correction) then relaxed it for up to 12 steps, towards 0.12 eV/Å. Atoms tagged 0 stayed where the potentials put them, and those tagged 2 moved as one body. The undoped stacks' and crystalline oxides' values were calculated beforehand in the DFT code, with the same PAW files. A threshold shift is the vacuum step of a blank, which is the same stack with a layer of HfO₂, less this stack's.", "check_against_measurements": "This method missed its check: for six elements, differences between mean shifts were 0.32 V off, where 0.25 was allowed and predicting no change gives 0.44. That supports a large change's direction, and not its size. The other quantities are unchecked. No measured shift was compared for B. No measured shift was compared for Zr.", "limits": "There is no silicon channel, gate metal or fixed charge, and the layer was put at the interface by hand. The potentials have no explicit long-range electrostatics. PET-MAD's energies favour large dipoles more than r²SCAN's do, so it probably exaggerates differences between layers. The slab's free faces can set its gap. The melt's height is fixed by an assumed volume for each oxide, which the added thickness mostly repeats.", "note": "This is one small glass. Its step scatters from glass to glass by 0.6 to 1.2 V, depending on the layer, so only the mean of many is a prediction. A state's shares are as the DFT code divides it among the atoms, and another division would give other shares.", "zero_of_the_shifts": "The blank only adds HfO₂ to HfO₂, which should shift nothing, yet its vacuum step lies 0.26 ± 0.05 V from that of the stack with no layer, for an unknown cause. So the zero of these shifts is unsure by about that much, and those from the blank were mostly more negative than the measured ones. This layer's mean shift is negative from the blank and positive from the stack with no layer, so the calculation doesn't show which way it moves a threshold.", "threshold_shift_of_all_cells_V": {"mean": -0.126, "standard_error": 0.064, "cells": 127, "mean_from_the_stack_with_no_layer": 0.138}, "r2SCAN": {"vacuum_step_hafnia_less_silica_eV": -2.039, "slab_gap_eV": 4.165, "highest_filled_state_shares": {"O": 0.95, "Si": 0.02, "Hf": 0.0, "Zr": 0.02, "B": 0.01}, "lowest_empty_state_shares": {"O": 0.4, "Si": 0.0, "Hf": 0.6, "Zr": 0.0, "B": 0.0}, "threshold_shift_V": 1.023, "largest_force_left_eV_per_angstrom": 0.1, "dopants": {"B": {"effective_coordination_number": 2.98, "oxygen_bond_angstrom": 1.367, "share_of_its_oxygens_on_Si": 0.58, "share_of_its_oxygens_on_Hf": 0.25}, "Zr": {"effective_coordination_number": 4.41, "oxygen_bond_angstrom": 2.013, "share_of_its_oxygens_on_Si": 0.65, "share_of_its_oxygens_on_Hf": 0.24}}, "Si_O_Si_bridges": 38, "oxygens_on_one_Si": 20, "O_O_bonds": 0}, "structure_from_the_learned_potentials": {"cell_angstrom": [10.5, 10.5, 29.0], "elements": "O Si O O O Si Si Si Si O O Si O O O O Si O O O O O O Si O Si O O O O O Si O O O O Si O O Si O O Si O Si Si O O O Si Si Si Si O Si Si O Si O O O Si Si O O O O O O O O O O Hf O O O Hf Hf Hf O O O Hf O O O O Hf Hf Hf Hf O Hf Hf O O O O O Hf Hf O O O Hf Hf Hf O O O O O O O Hf O O O O O O O Hf O O Hf Hf Hf O O Hf O O O O Hf O O O O O O Hf Zr Zr O O O Zr B Zr O O O O O O B O O O O O B B", "tags": "1001110111111100000110001101011101111010101110000101000111010000011100012222111221212111111121221122212122212222111211122112121221112211221122121111111111111111111111", "positions_angstrom": [[0.187, 10.283, 12.515], [4.524, 10.298, 5.863], [1.972, 4.996, 6.409], [3.719, 10.393, 10.143], [3.89, 3.94, 13.016], [4.78, 3.047, 12.02], [3.104, 3.962, 6.98], [9.204, 8.27, 14.512], [4.8, 0.109, 11.376], [0.551, 8.31, 10.643], [10.488, 7.039, 18.247], [0.374, 8.707, 12.214], [4.376, 1.471, 12.147], [7.376, 4.946, 10.847], [4.598, 0.019, 7.501], [3.506, 0.895, 5.2], [0.924, 6.164, 6.875], [7.426, 4.479, 6.257], [9.435, 8.549, 8.573], [6.035, 7.661, 13.719], [6.241, 0.271, 10.694], [1.912, 10.171, 6.805], [0.801, 6.593, 8.444], [9.848, 1.529, 6.208], [1.723, 8.259, 12.998], [9.365, 5.403, 15.647], [3.828, 8.836, 5.639], [7.664, 2.382, 10.425], [4.62, 3.964, 6.312], [3.793, 7.914, 14.886], [4.787, 6.149, 9.848], [10.348, 7.497, 9.432], [3.237, 8.404, 8.158], [6.324, 3.261, 12.515], [5.847, 8.494, 16.365], [1.604, 7.509, 16.332], [3.619, 1.187, 16.188], [7.57, 10.186, 7.457], [9.132, 4.706, 14.218], [2.565, 8.672, 6.684], [9.601, 7.904, 12.968], [9.697, 3.078, 6.614], [7.616, 3.53, 11.555], [6.249, 7.657, 11.414], [5.897, 7.34, 9.86], [2.15, 1.126, 6.083], [9.974, 0.565, 7.521], [9.91, 5.659, 6.491], [6.497, 2.114, 6.844], [4.707, 4.631, 9.316], [7.138, 0.727, 6.273], [7.74, 0.835, 10.893], [8.919, 4.444, 6.962], [8.658, 4.427, 8.581], [4.135, 9.626, 8.786], [8.163, 5.601, 9.605], [5.43, 8.712, 9.195], [5.307, 7.556, 15.162], [6.092, 4.233, 8.459], [3.085, 2.574, 15.536], [2.488, 2.455, 6.979], [8.942, 10.105, 8.339], [6.124, 3.7, 6.915], [1.508, 7.546, 6.201], [8.492, 1.073, 5.428], [7.168, 6.76, 9.038], [8.729, 0.101, 9.861], [9.44, 6.388, 10.168], [3.309, 4.565, 8.445], [6.03, 0.002, 5.327], [0.724, 1.404, 5.351], [4.577, 3.548, 10.503], [3.61, 2.843, 21.982], [5.36, 3.96, 22.263], [0.114, 5.37, 21.781], [5.354, 5.33, 23.732], [1.858, 6.728, 19.888], [7.183, 0.606, 19.672], [7.083, 5.787, 19.696], [7.113, 1.376, 23.373], [7.111, 0.12, 21.791], [1.937, 1.504, 19.888], [1.859, 0.08, 23.745], [5.294, 3.062, 18.389], [7.108, 8.094, 21.974], [5.41, 9.503, 20.029], [1.879, 9.459, 20.12], [3.55, 9.46, 18.154], [3.61, 0.276, 19.654], [1.817, 8.149, 18.424], [0.07, 5.639, 19.7], [1.854, 2.998, 18.531], [3.599, 5.37, 21.781], [9.066, 3.055, 18.167], [8.864, 3.958, 22.266], [8.857, 5.333, 23.733], [8.636, 4.532, 16.788], [5.395, 4.198, 20.1], [8.866, 0.081, 23.743], [5.361, 0.081, 23.746], [5.358, 9.211, 22.273], [3.608, 5.618, 19.672], [3.608, 0.119, 21.789], [5.311, 6.781, 19.992], [0.113, 2.843, 21.984], [3.604, 6.622, 23.367], [1.861, 3.961, 22.27], [0.149, 0.415, 19.625], [0.112, 0.121, 21.785], [0.107, 8.095, 21.977], [5.364, 2.523, 23.792], [1.853, 7.774, 23.796], [8.72, 4.281, 19.842], [2.605, 0.068, 15.68], [0.206, 1.807, 18.012], [3.612, 1.374, 23.373], [3.517, 4.19, 18.194], [8.851, 6.813, 20.1], [7.434, 9.952, 18.002], [1.863, 2.523, 23.8], [5.359, 7.771, 23.795], [2.714, 5.558, 15.545], [0.459, 5.447, 15.871], [7.106, 6.624, 23.362], [7.139, 2.232, 18.176], [7.103, 5.369, 21.777], [5.249, 8.19, 18.429], [8.859, 9.211, 22.269], [0.113, 1.372, 23.373], [5.55, 5.937, 15.64], [0.308, 4.269, 18.254], [8.931, 8.276, 18.634], [7.115, 2.844, 21.979], [8.854, 7.773, 23.794], [8.384, 1.203, 15.66], [1.894, 4.204, 20.184], [1.857, 9.211, 22.27], [3.606, 8.094, 21.982], [6.243, 5.022, 17.896], [5.285, 1.512, 19.749], [1.857, 5.331, 23.743], [8.862, 2.524, 23.8], [8.841, 9.562, 20.162], [0.107, 6.625, 23.366], [9.471, 0.65, 13.917], [3.927, 4.213, 14.94], [9.04, 3.483, 12.273], [5.504, 3.7, 16.222], [8.126, 0.736, 12.457], [6.99, 10.465, 16.061], [5.896, 4.971, 16.588], [2.062, 8.864, 14.836], [10.187, 2.518, 14.062], [10.421, 9.271, 15.012], [8.947, 1.575, 19.812], [0.138, 9.509, 18.203], [4.9, 9.367, 12.44], [7.161, 7.359, 18.342], [5.716, 8.242, 12.516], [3.54, 1.635, 17.829], [5.184, 0.854, 15.952], [3.641, 6.988, 18.13], [8.888, 6.986, 15.483], [7.975, 9.347, 14.611], [9.494, 3.566, 13.56], [1.582, 6.172, 15.936]]}, "structure_after_r2SCAN": {"cell_angstrom": [10.5, 10.5, 29.0], "elements": "O Si O O O Si Si Si Si O O Si O O O O Si O O O O O O Si O Si O O O O O Si O O O O Si O O Si O O Si O Si Si O O O Si Si Si Si O Si Si O Si O O O Si Si O O O O O O O O O O Hf O O O Hf Hf Hf O O O Hf O O O O Hf Hf Hf Hf O Hf Hf O O O O O Hf Hf O O O Hf Hf Hf O O O O O O O Hf O O O O O O O Hf O O Hf Hf Hf O O Hf O O O O Hf O O O O O O Hf Zr Zr O O O Zr B Zr O O O O O O B O O O O O B B", "tags": "1001110111111100000110001101011101111010101110000101000111010000011100012222111221212111111121221122212122212222111211122112121221112211221122121111111111111111111111", "positions_angstrom": [[0.312, 10.252, 12.52], [4.524, 10.298, 5.863], [1.972, 4.996, 6.409], [3.746, 10.4, 10.148], [3.933, 3.939, 13.021], [4.806, 3.039, 12.01], [3.104, 3.962, 6.98], [9.312, 8.265, 14.49], [4.83, 0.104, 11.376], [0.596, 8.298, 10.623], [10.673, 7.024, 18.214], [0.476, 8.671, 12.199], [4.407, 1.464, 12.153], [7.37, 4.956, 10.829], [4.598, 0.019, 7.501], [3.506, 0.895, 5.2], [0.924, 6.164, 6.875], [7.426, 4.479, 6.257], [9.435, 8.549, 8.573], [6.126, 7.671, 13.688], [6.286, 0.264, 10.73], [1.912, 10.171, 6.805], [0.801, 6.593, 8.444], [9.848, 1.529, 6.208], [1.826, 8.197, 12.97], [9.456, 5.416, 15.612], [3.828, 8.836, 5.639], [7.678, 2.39, 10.404], [4.62, 3.964, 6.312], [3.899, 7.873, 14.88], [4.794, 6.151, 9.84], [10.353, 7.499, 9.426], [3.237, 8.404, 8.158], [6.354, 3.245, 12.5], [5.991, 8.476, 16.331], [1.742, 7.503, 16.307], [3.779, 1.16, 16.164], [7.57, 10.186, 7.457], [9.168, 4.715, 14.196], [2.565, 8.672, 6.684], [9.707, 7.879, 12.953], [9.697, 3.078, 6.614], [7.63, 3.542, 11.529], [6.283, 7.656, 11.382], [5.904, 7.338, 9.834], [2.15, 1.126, 6.083], [9.974, 0.565, 7.521], [9.91, 5.659, 6.491], [6.497, 2.114, 6.844], [4.708, 4.63, 9.311], [7.138, 0.727, 6.273], [7.779, 0.85, 10.888], [8.919, 4.444, 6.962], [8.658, 4.427, 8.581], [4.135, 9.626, 8.786], [8.162, 5.61, 9.591], [5.433, 8.715, 9.185], [5.423, 7.542, 15.137], [6.092, 4.233, 8.459], [3.232, 2.555, 15.536], [2.488, 2.455, 6.979], [8.942, 10.105, 8.339], [6.124, 3.7, 6.915], [1.508, 7.546, 6.201], [8.492, 1.073, 5.428], [7.171, 6.76, 9.005], [8.755, 0.106, 9.858], [9.433, 6.403, 10.164], [3.309, 4.565, 8.445], [6.03, 0.002, 5.327], [0.724, 1.404, 5.351], [4.592, 3.544, 10.5], [3.806, 2.854, 21.941], [5.557, 3.971, 22.222], [0.31, 5.381, 21.74], [5.55, 5.342, 23.691], [2.051, 6.725, 19.846], [7.366, 0.607, 19.63], [7.272, 5.781, 19.65], [7.309, 1.388, 23.332], [7.307, 0.131, 21.75], [2.127, 1.507, 19.854], [2.056, 0.092, 23.704], [5.486, 3.05, 18.344], [7.304, 8.105, 21.933], [5.61, 9.51, 19.994], [2.068, 9.461, 20.081], [3.743, 9.445, 18.131], [3.799, 0.273, 19.617], [2.01, 8.138, 18.389], [0.262, 5.632, 19.657], [2.041, 2.989, 18.489], [3.795, 5.382, 21.74], [9.256, 3.044, 18.135], [9.06, 3.97, 22.225], [9.053, 5.344, 23.692], [8.784, 4.543, 16.785], [5.595, 4.198, 20.057], [9.062, 0.092, 23.702], [5.557, 0.092, 23.705], [5.554, 9.222, 22.232], [3.807, 5.607, 19.626], [3.804, 0.13, 21.748], [5.507, 6.782, 19.958], [0.309, 2.855, 21.943], [3.8, 6.633, 23.326], [2.057, 3.972, 22.229], [0.34, 0.411, 19.582], [0.308, 0.132, 21.744], [0.303, 8.106, 21.936], [5.56, 2.535, 23.752], [2.049, 7.785, 23.755], [8.916, 4.28, 19.808], [2.762, 0.036, 15.664], [0.393, 1.793, 17.972], [3.808, 1.385, 23.332], [3.709, 4.167, 18.161], [9.042, 6.815, 20.067], [7.596, 9.944, 17.964], [2.06, 2.534, 23.759], [5.555, 7.782, 23.754], [2.827, 5.514, 15.596], [0.553, 5.479, 15.778], [7.302, 6.635, 23.321], [7.329, 2.224, 18.145], [7.3, 5.381, 21.736], [5.442, 8.18, 18.403], [9.055, 9.223, 22.228], [0.309, 1.383, 23.332], [5.678, 5.928, 15.608], [0.501, 4.261, 18.209], [9.118, 8.262, 18.602], [7.311, 2.856, 21.938], [9.05, 7.784, 23.753], [8.554, 1.176, 15.639], [2.083, 4.206, 20.138], [2.053, 9.223, 22.229], [3.802, 8.105, 21.942], [6.395, 5.029, 17.857], [5.466, 1.517, 19.71], [2.054, 5.343, 23.702], [9.058, 2.535, 23.759], [9.029, 9.567, 20.119], [0.303, 6.636, 23.326], [9.602, 0.673, 13.862], [4.052, 4.208, 14.936], [9.06, 3.526, 12.233], [5.674, 3.685, 16.181], [8.23, 0.776, 12.438], [7.148, 10.445, 16.023], [6.049, 4.961, 16.547], [2.179, 8.846, 14.793], [10.269, 2.554, 13.981], [10.541, 9.234, 15.009], [9.14, 1.577, 19.77], [0.33, 9.5, 18.175], [4.925, 9.35, 12.428], [7.354, 7.349, 18.302], [5.764, 8.239, 12.487], [3.718, 1.601, 17.8], [5.343, 0.843, 15.911], [3.837, 6.97, 18.092], [8.965, 6.993, 15.468], [8.09, 9.345, 14.55], [9.54, 3.596, 13.508], [1.692, 6.166, 15.914]]}, "run_times": ["melt and quench of 2 cells with the learned potential PET-MAD, 64 runs (166 atoms): 2,030 to 6,661 s each on 4 vCPUs (AMD EPYC, Intel Xeon).", "r²SCAN relaxation, 127 runs (166 atoms): 93 to 760 s each on 16 vCPUs (AMD EPYC, Intel Xeon).", "HSE06 single point, 4 runs (166 atoms): 392 to 608 s each on 16 vCPUs (AMD EPYC)."]}